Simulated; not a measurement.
{"formula": "Mn2Pd9Ag", "space_group": "P4/mmm", "property": "orbital make-up of the electronic states", "method": {"name": "r²SCAN, with Löwdin's projections of the states", "program": "our DFT code", "known_error": "In our tests on 61 crystals, our DFT code and VASP agreed within 0.05 eV on a centre and 1 point on a share nine times in ten, but another choice of orbitals often changes a share by 10 to 60% of itself, and typically moves a centre by 0.1 eV, or by 0.3 for an early metal's d and 0.7 for a metal's p."}, "notes": ["Our DFT code projects the states on free atoms' orbitals, made orthogonal by Löwdin's method, and our own script averages over energy, so counts and shares are approximate.", "A shell's centre is the mean energy of the middle 80% of its filled states, over all its element's atoms, and its marks are the means around their 10% and 90% points. Its count includes its share of the bonds, so a formally empty shell has one too.", "Energies are from the Fermi level, and states are counted down to −12 eV. A shell may have gaps between its marks, so its centre is a mean and needn't be a level. Weight in a distant band can pull a mark far out, and the centre too.", "Densities of states are of both spins, and are converged to about 5%, except beside narrow peaks and in dips. Those at the Fermi level are averaged over about 0.1 eV, so beside a steep edge they take in its tail.", "The rest of the states lies in shells that aren't named, such as most elements' outer s, or in no orbital, as between the atoms. Most metals' empty p shells aren't projected on, so their neighbours' counts and shares take in part of that weight.", "The remaining notes are on the crystal's structure and ground state.", "r²SCAN can give a metal moments that are too large, or that the real one lacks, and can choose the wrong order."], "caution": "The crystal's structure or ground state is in some doubt; see the notes after the results.", "structure": {"cell": {"a": 3.923, "c": 11.737}, "sites": [["Mn", "2g", 0, 0, 0.3345], ["Pd", "1c", 0.5, 0.5, 0], ["Pd", "2e", 0, 0.5, 0.5], ["Pd", "2h", 0.5, 0.5, 0.336], ["Pd", "4i", 0, 0.5, 0.1719], ["Ag", "1a", 0, 0, 0]], "relaxed_in": "r²SCAN", "starting_structure": "a calculated one from the Alexandria database"}, "values": {"filled_shells": {"Mn 3d": {"electrons_per_atom": 5.4, "centre_eV": -2.9, "lower_mark_eV": -4.6, "upper_mark_eV": -1.0}, "Pd 4d": {"electrons_per_atom": 9.4, "centre_eV": -2.56, "lower_mark_eV": -4.6, "upper_mark_eV": -0.7}, "Ag 4d": {"electrons_per_atom": 9.8, "centre_eV": -4.37, "lower_mark_eV": -5.3, "upper_mark_eV": -2.0}}, "states_at_the_fermi_level_per_eV_per_atom": 0.84, "mean_states_per_eV_per_atom_in_ranges_from_the_fermi_level": {"−1.5 to 0 eV": 1.56, "−0.3 to 0 eV": 0.96, "0 to 0.3 eV": 0.65, "0 to 1.5 eV": 0.34}, "shares_at_the_fermi_level_percent": {"Pd 4d": 84, "Mn 3d": 3, "Ag 4d": 1, "the rest": 13}, "states_at_the_fermi_level_per_eV_per_atom_of_its_element": {"Mn 3d": 0.15, "Pd 4d": 0.94, "Ag 4d": 0.066}}, "ground_state": {"method": "r²SCAN", "program": "our DFT code", "energy_above_hull_meV_per_atom": 10, "magnetic_order": "antiferromagnetic", "kind_of_order_is_decided_in_this_method": false}, "notes_on_the_results": {"notes": ["Within 1.5 eV of the Fermi level the density of states, per eV and atom and averaged over about 0.1 eV, is highest (2.18) at −0.85 eV. Within 1.5 eV of the Fermi level it is lowest (0.19) at the upper end of that range.", "The remaining notes are on the crystal's structure and ground state.", "The magnetic order is undecided, since the lowest states are too close to rank with confidence."]}, "run_times": {"this_property": ["Our DFT code, r²SCAN single point with density of states (24 atoms, 243 k-points, 867-point k-mesh for the density of states, spin-polarised): 1.7 min on 16 vCPUs (Intel Xeon)."]}}